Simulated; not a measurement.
{"title": "In in place of Si, by its depth in Br-covered Si(001)-2×1", "sort": "surface segregation", "process": "epitaxy on Si from the vapour, or its doping, pretreatment or contamination", "equation": "In (deep) + Si (shallow) → In (shallow) + Si (deep)", "surface": "Br-covered Si(001)-2×1: rows of dimers, eight to a cell. Each dangling bond bears Br.", "series": [{"series": "surface segregation, as the cover changes (dopant: In; crystal: Si; face: (001)-2×1)", "what_changes": "the cover", "here": "Br"}, {"series": "surface segregation, as the dopant changes (crystal: Si; face: (001)-2×1; cover: Br)", "what_changes": "the dopant", "here": "In"}], "method": {"slab": "The slab has 14 atomic layers, and was built at the bulk's r²SCAN+rVV10 lattice constants. Its lowest two layers are held, as is the underside's ending of H. The top's reconstruction and cover were chosen, and weren't tested against others. The dopant was relaxed from the lattice's sites. No other form, such as an interstitial, was searched for. For this record DFT relaxed all but the 64 held atoms of the slab's 272 (InSi₂₂₃H₃₂Br₁₆), in a periodic cell of 15.37 by 15.37 Å at 90° (2.36 nm²) that is 32.5 Å high.", "dft": "Plane-wave PAW DFT in our DFT code, with a cutoff of 510 eV (around which the plane waves fade out), the single k-point (0.25, 0.25), Gaussian smearing of 0.02 eV and a dipole correction. Each gas is one molecule in a box, at the same cutoff. Structures were converged on r²SCAN+rVV10's own forces, to 0.03 eV/Å unless a doubt says otherwise, by our optimiser, in which a learned potential only chooses the next point. Each energy is then a single point with a search for lower electronic states, magnetic ones included. The values in HSE06-D3(BJ), rev-vdW-DF2, RPBE and ωB97M-V are such single points on r²SCAN+rVV10's structures, and not those methods' own minima or saddles. RPBE has no dispersion term, so can put a state that dispersion binds, as it does a large adsorbed molecule, far too high.", "search": "Each slab was relaxed by DFT from the built lattice, with no search for rebuilt forms, so a lower form may exist."}, "known_errors": ["This sort of step missed our check against measurements. Against 6 measured segregation enthalpies on Si(001) and Ge(001), r²SCAN+rVV10 was off by 0.29 eV on average (53% of their mean size), and too low in 4. On the same structures the error was 0.30 eV (53%) in HSE06-D3(BJ), 0.26 eV (47%) in rev-vdW-DF2, 0.28 eV (51%) in RPBE. Of 9 differences over 0.3 eV between those cases, r²SCAN+rVV10 had the right sign in 8, and was off by 0.39 eV (72%) on average. The references are all one laboratory's, from growth that may not have reached equilibrium, and no compound was checked.", "On our structures, mostly of non-metals, VASP's single points repeated 133 of r²SCAN+rVV10's barriers to 0.008 eV on average (1% of their mean size), and 159 reaction energies to 0.012 eV (1%). A finer k-mesh moved such values by under 0.01 eV on average (under 1%), and by 0.17 eV at most.", "Segregation energies can depend more on the k-mesh than that average, where the dopant gives a carrier. A dopant can also give its carrier to the surface's own states, and its energy then needn't have levelled off by the deep reference's layer.", "Energies are electronic ones, extrapolated to no smearing, with no zero-point, thermal or entropy terms and no spin–orbit coupling. They hold for this slab and coverage, and the slab's size wasn't varied for this case."], "values": [{"quantity": "segregation energy to the top atomic layer", "definition": "The neutral slab's energy with the In atom there, less that with it in the ninth atomic layer, so it's negative where the shallower site is favoured. There is one In atom to 236 Å² of the face, so neither state is the dilute bulk's. In a covered site the In atom starts bonded to that site's Br.", "eV": {"r²SCAN+rVV10": -0.72, "HSE06-D3(BJ)": -0.65, "rev-vdW-DF2": -0.72, "RPBE": -0.79}, "agreement": "The slab's 3 methods with dispersion agree on the sign, and span 0.07 eV, or 10% of r²SCAN+rVV10's value. RPBE, without dispersion, has the same sign as r²SCAN+rVV10."}, {"quantity": "segregation energy to the second atomic layer", "definition": "As for the value before, at this site.", "eV": {"r²SCAN+rVV10": -0.18, "HSE06-D3(BJ)": -0.16, "rev-vdW-DF2": -0.22, "RPBE": -0.22}, "agreement": "The slab's 3 methods with dispersion agree on the sign, and span 0.06 eV, or 33% of r²SCAN+rVV10's value. RPBE, without dispersion, has the same sign as r²SCAN+rVV10."}, {"quantity": "segregation energy to the third atomic layer (between the dimer rows)", "definition": "As for the value before, at this site.", "eV": {"r²SCAN+rVV10": -0.31, "HSE06-D3(BJ)": -0.29, "rev-vdW-DF2": -0.31, "RPBE": -0.34}, "agreement": "The slab's 3 methods with dispersion agree on the sign, and span 0.02 eV, or 6% of r²SCAN+rVV10's value. RPBE, without dispersion, has the same sign as r²SCAN+rVV10."}, {"quantity": "segregation energy to the third atomic layer (under a dimer row)", "definition": "As for the value before, at this site.", "eV": {"r²SCAN+rVV10": 0.07, "HSE06-D3(BJ)": 0.14, "rev-vdW-DF2": 0.04, "RPBE": 0.03}, "agreement": "The slab's 3 methods with dispersion agree on the sign, and span 0.10 eV."}, {"quantity": "segregation energy to the fourth atomic layer (between the dimer rows)", "definition": "As for the value before, at this site.", "eV": {"r²SCAN+rVV10": -0.25, "HSE06-D3(BJ)": -0.21, "rev-vdW-DF2": -0.26, "RPBE": -0.29}, "agreement": "The slab's 3 methods with dispersion agree on the sign, and span 0.05 eV, or 20% of r²SCAN+rVV10's value. RPBE, without dispersion, has the same sign as r²SCAN+rVV10."}, {"quantity": "segregation energy to the fourth atomic layer (under a dimer row)", "definition": "As for the value before, at this site.", "eV": {"r²SCAN+rVV10": 0.14, "HSE06-D3(BJ)": 0.15, "rev-vdW-DF2": 0.12, "RPBE": 0.12}, "agreement": "The slab's 3 methods with dispersion agree on the sign, and span 0.03 eV, or 21% of r²SCAN+rVV10's value. RPBE, without dispersion, has the same sign as r²SCAN+rVV10."}, {"quantity": "segregation energy to the sixth atomic layer", "definition": "As for the value before, at this site.", "eV": {"r²SCAN+rVV10": -0.04, "HSE06-D3(BJ)": -0.04, "rev-vdW-DF2": -0.04, "RPBE": -0.03}, "agreement": "The slab's 3 methods with dispersion agree on the sign, and span 0.00 eV."}, {"quantity": "segregation energy to the top atomic layer, with that site's Br gone to the gas as ½ Br₂", "definition": "The energy of the slab with a bare In atom in its top layer and of half a Br₂ molecule, less that of the wholly covered slab with the In atom in the ninth atomic layer.", "eV": {"r²SCAN+rVV10": 0.68, "HSE06-D3(BJ)": 0.59, "rev-vdW-DF2": 0.57, "RPBE": 0.14}, "agreement": "The slab's 3 methods with dispersion agree on the sign, and span 0.11 eV, or 16% of r²SCAN+rVV10's value. RPBE, without dispersion, has the same sign as r²SCAN+rVV10."}], "notes": ["HSE06-D3(BJ)'s values are less sure, since the program warned of the state “In in the top atomic layer”, the state “In in the second atomic layer”, the state “In in the third atomic layer (between the dimer rows)”, the state “In in the third atomic layer (under a dimer row)”, the state “In in the fourth atomic layer (between the dimer rows)” and the state “In in the fourth atomic layer (under a dimer row)” (gap may close)."], "states": {"about": "All of these are r²SCAN+rVV10's, unless a key names another method. An atom's number is its place in the cell, and a bonded neighbour is any atom within about 1.3 times the sum of the covalent radii, which at a saddle can be a mere contact. Bader's charges are left out where their basins were doubtful, and on a slab with covalent bonds between like atoms, where their signs can mislead. Löwdin's are on another scale, and are too positive by the electrons that their orbitals miss, as their mean shows. Atoms' moments are Hirshfeld's. A slab's gap and edges are those of the whole thin slab at its k-points, surface states and underside included, so they aren't the material's own. Those points omit Γ, so they can overstate even the slab's gap, and serve only to compare states. Where a molecule has no bound empty level, its LUMO is a state of its box. The dipole is the whole cell's, and is positive where its positive end is on top.", "each": [{"state": "In in the top atomic layer", "formula": "InSi₂₂₃H₃₂Br₁₆", "forms_relaxed_by_dft": 1, "bonded_neighbours_Å": {"In11": "Br271 2.48, Si12 2.61, Si23 2.66, Si27 2.67"}, "loewdin_charges_e": {"In11": 0.25, "mean of all atoms": 0.04}, "moments_muB": {"cell": 1.0, "Si27": 0.15, "Si23": 0.13}, "gap_eV": {"r²SCAN+rVV10": 0.22, "HSE06-D3(BJ)": 0.49}, "band_edges_from_the_vacuum_eV": {"r²SCAN+rVV10": {"highest_filled": -5.94, "lowest_empty": -5.72}, "HSE06-D3(BJ)": {"highest_filled": -6.24, "lowest_empty": -5.75}}, "dipole_e_Å": -1.1, "positions_Å": "In11 8.45 7.69 24.95; Si12 11.04 7.69 24.60; Si23 7.74 5.74 23.28; Si27 7.74 9.64 23.27; Br271 7.81 7.69 27.35"}, {"state": "In in the second atomic layer", "formula": "InSi₂₂₃H₃₂Br₁₆", "forms_relaxed_by_dft": 1, "bonded_neighbours_Å": {"In23": "Si38 2.51, Si11 2.58, Si39 2.59, Si7 2.60"}, "loewdin_charges_e": {"In23": -0.01, "mean of all atoms": 0.04}, "moments_muB": {"cell": 1.0, "Si7": 0.14, "Si11": 0.12, "In23": 0.12}, "gap_eV": {"r²SCAN+rVV10": 0.21, "HSE06-D3(BJ)": 0.47}, "band_edges_from_the_vacuum_eV": {"r²SCAN+rVV10": {"highest_filled": -5.75, "lowest_empty": -5.54}, "HSE06-D3(BJ)": {"highest_filled": -6.03, "lowest_empty": -5.56}}, "dipole_e_Å": -0.81, "positions_Å": "Si7 8.54 3.71 24.73; Si11 8.53 7.82 24.76; In23 7.65 5.78 23.44; Si38 5.62 5.77 21.96; Si39 9.64 5.76 21.79"}, {"state": "In in the third atomic layer (between the dimer rows)", "formula": "InSi₂₂₃H₃₂Br₁₆", "forms_relaxed_by_dft": 1, "bonded_neighbours_Å": {"In38": "Si22 2.50, Si23 2.50, Si54 2.59, Si58 2.60"}, "loewdin_charges_e": {"In38": -0.01, "mean of all atoms": 0.04}, "moments_muB": {"cell": 1.0, "Si58": 0.11, "Si54": 0.11}, "gap_eV": {"r²SCAN+rVV10": 0.15, "HSE06-D3(BJ)": 0.38}, "band_edges_from_the_vacuum_eV": {"r²SCAN+rVV10": {"highest_filled": -5.83, "lowest_empty": -5.67}, "HSE06-D3(BJ)": {"highest_filled": -6.14, "lowest_empty": -5.76}}, "dipole_e_Å": -0.98, "positions_Å": "Si22 3.61 5.77 23.43; Si23 7.93 5.76 23.43; In38 5.77 5.77 22.17; Si54 5.77 3.75 20.54; Si58 5.76 7.79 20.54"}, {"state": "In in the third atomic layer (under a dimer row)", "formula": "InSi₂₂₃H₃₂Br₁₆", "forms_relaxed_by_dft": 1, "bonded_neighbours_Å": {"In39": "Si24 2.55, Si23 2.55, Si55 2.55, Si59 2.55"}, "loewdin_charges_e": {"In39": -0.02, "mean of all atoms": 0.04}, "moments_muB": {"cell": 1.0, "Si59": 0.11}, "gap_eV": {"r²SCAN+rVV10": 0.16, "HSE06-D3(BJ)": 0.39}, "band_edges_from_the_vacuum_eV": {"r²SCAN+rVV10": {"highest_filled": -5.87, "lowest_empty": -5.71}, "HSE06-D3(BJ)": {"highest_filled": -6.17, "lowest_empty": -5.78}}, "dipole_e_Å": -1.06, "positions_Å": "Si23 7.63 5.77 23.48; Si24 11.59 5.77 23.48; In39 9.61 5.77 21.87; Si55 9.61 3.72 20.35; Si59 9.61 7.81 20.35"}, {"state": "In in the fourth atomic layer (between the dimer rows)", "formula": "InSi₂₂₃H₃₂Br₁₆", "forms_relaxed_by_dft": 1, "bonded_neighbours_Å": {"In58": "Si74 2.53, Si75 2.53, Si42 2.58, Si38 2.58"}, "loewdin_charges_e": {"In58": -0.01, "mean of all atoms": 0.04}, "moments_muB": {"cell": 1.0}, "gap_eV": {"r²SCAN+rVV10": 0.12, "HSE06-D3(BJ)": 0.3}, "band_edges_from_the_vacuum_eV": {"r²SCAN+rVV10": {"highest_filled": -5.74, "lowest_empty": -5.62}, "HSE06-D3(BJ)": {"highest_filled": -6.02, "lowest_empty": -5.72}}, "dipole_e_Å": -0.84, "positions_Å": "Si38 5.77 5.63 22.23; Si42 5.76 9.74 22.23; In58 5.77 7.69 20.67; Si74 3.77 7.69 19.12; Si75 7.76 7.68 19.12"}, {"state": "In in the fourth atomic layer (under a dimer row)", "formula": "InSi₂₂₃H₃₂Br₁₆", "forms_relaxed_by_dft": 1, "bonded_neighbours_Å": {"In59": "Si76 2.51, Si75 2.51, Si39 2.54, Si43 2.54"}, "loewdin_charges_e": {"In59": -0.03, "mean of all atoms": 0.04}, "moments_muB": {"cell": 1.0, "In59": 0.11}, "gap_eV": {"r²SCAN+rVV10": 0.11, "HSE06-D3(BJ)": 0.31}, "band_edges_from_the_vacuum_eV": {"r²SCAN+rVV10": {"highest_filled": -5.75, "lowest_empty": -5.64}, "HSE06-D3(BJ)": {"highest_filled": -6.04, "lowest_empty": -5.73}}, "dipole_e_Å": -0.95, "positions_Å": "Si39 9.60 5.60 21.90; Si43 9.61 9.78 21.90; In59 9.61 7.69 20.46; Si75 7.48 7.68 19.14; Si76 11.74 7.69 19.14"}, {"state": "In in the sixth atomic layer", "formula": "InSi₂₂₃H₃₂Br₁₆", "forms_relaxed_by_dft": 1, "bonded_neighbours_Å": {"In87": "Si71 2.51, Si103 2.52, Si75 2.53, Si102 2.57"}, "loewdin_charges_e": {"In87": -0.03, "mean of all atoms": 0.04}, "moments_muB": {"cell": 1.0, "Si102": 0.13}, "gap_eV": {"r²SCAN+rVV10": 0.14, "HSE06-D3(BJ)": 0.35}, "band_edges_from_the_vacuum_eV": {"r²SCAN+rVV10": {"highest_filled": -5.74, "lowest_empty": -5.6}, "HSE06-D3(BJ)": {"highest_filled": -6.04, "lowest_empty": -5.7}}, "dipole_e_Å": -0.93, "positions_Å": "Si71 7.59 3.69 19.31; Si75 7.58 7.84 19.30; In87 7.67 5.75 17.87; Si102 5.59 5.78 16.36; Si103 9.72 5.77 16.41"}, {"state": "In in the ninth atomic layer", "formula": "InSi₂₂₃H₃₂Br₁₆", "forms_relaxed_by_dft": 1, "bonded_neighbours_Å": {"In139": "Si123 2.51, Si151 2.51, Si155 2.52, Si122 2.58"}, "loewdin_charges_e": {"In139": -0.03, "mean of all atoms": 0.04}, "moments_muB": {"cell": 1.0, "Si122": 0.14, "In139": 0.11}, "gap_eV": {"r²SCAN+rVV10": 0.14, "HSE06-D3(BJ)": 0.35}, "band_edges_from_the_vacuum_eV": {"r²SCAN+rVV10": {"highest_filled": -5.7, "lowest_empty": -5.56}, "HSE06-D3(BJ)": {"highest_filled": -6.0, "lowest_empty": -5.65}}, "dipole_e_Å": -0.81, "positions_Å": "Si122 5.61 7.70 15.22; Si123 9.76 7.69 15.29; In139 7.76 7.68 13.78; Si151 7.67 5.63 12.33; Si155 7.67 9.75 12.34"}, {"state": "In in the top atomic layer, without that site's Br", "formula": "InSi₂₂₃H₃₂Br₁₅", "forms_relaxed_by_dft": 1, "bonded_neighbours_Å": {"In11": "Si27 2.54, Si23 2.54, Si12 2.60"}, "loewdin_charges_e": {"In11": 0.27, "mean of all atoms": 0.04}, "gap_eV": {"r²SCAN+rVV10": 1.25, "HSE06-D3(BJ)": 1.67}, "band_edges_from_the_vacuum_eV": {"r²SCAN+rVV10": {"highest_filled": -5.74, "lowest_empty": -4.5}, "HSE06-D3(BJ)": {"highest_filled": -6.03, "lowest_empty": -4.36}}, "dipole_e_Å": -0.79, "positions_Å": "In11 8.47 7.69 24.54; Si12 11.08 7.69 24.62; Si23 7.71 5.63 23.26; Si27 7.71 9.74 23.26"}, {"state": "Br₂ in the gas", "formula": "Br₂", "bonded_neighbours_Å": {"Br1": "Br2 2.29"}, "loewdin_charges_e": {"Br1": 0.03, "mean of all atoms": 0.03}, "homo_lumo_gap_eV": {"r²SCAN+rVV10": 2.65, "HSE06-D3(BJ)": 3.71}}]}, "run_times": ["a run of our DFT code that needed more memory, 8 runs (272 atoms): 425 to 1,504 s each on 16 vCPUs (AMD EPYC, Intel Xeon).", "r²SCAN+rVV10 relaxation in our DFT code, with the learned potential PET-MAD choosing the steps, 8 runs (272 atoms): 362 to 2,116 s each on 32 vCPUs (AMD EPYC, Intel Xeon).", "r²SCAN+rVV10 single point in our DFT code, with a search for lower electronic states, 9 runs (271 to 272 atoms): 306 to 1,492 s each on 16 vCPUs (AMD EPYC, Intel Xeon, Intel Xeon 6975P-C).", "r²SCAN+rVV10 relaxation in our DFT code, with the learned potential PET-MAD choosing the steps (271 atoms): 124 s on 16 vCPUs (AMD EPYC).", "r²SCAN+rVV10 relaxation of a molecule in our DFT code, with the learned potential PET-MAD choosing the steps (2 atoms): 43 s on 8 vCPUs (Intel Xeon).", "r²SCAN+rVV10 single point of a molecule in our DFT code, with a search for lower electronic states (2 atoms): 18 s on 8 vCPUs (AMD EPYC).", "rev-vdW-DF2 single point in our DFT code, with a search for lower electronic states, 9 runs (271 to 272 atoms): 177 to 861 s each on 16 vCPUs (AMD EPYC, Intel Xeon).", "RPBE single point in our DFT code, with a search for lower electronic states, 9 runs (271 to 272 atoms): 180 to 736 s each on 16 vCPUs (AMD EPYC, Intel Xeon).", "HSE06-D3(BJ) single point in our DFT code, with a search for lower electronic states, 4 runs (272 atoms): 956 to 2,724 s each on 32 vCPUs (AMD EPYC, Intel Xeon).", "HSE06-D3(BJ) single point in our DFT code, with a search for lower electronic states, 5 runs (271 to 272 atoms): 40 to 48 s each on one H100.", "ωB97M-V single point in our DFT code, with a search for lower electronic states (271 atoms): 169 s on one H100.", "rev-vdW-DF2 single point of a molecule in our DFT code, with a search for lower electronic states (2 atoms): 70 s on 8 vCPUs (Intel Xeon).", "RPBE single point of a molecule in our DFT code, with a search for lower electronic states (2 atoms): 7 s on 8 vCPUs (AMD EPYC).", "HSE06-D3(BJ) single point of a molecule in our DFT code, with a search for lower electronic states (2 atoms): 77 s on 8 vCPUs (Intel Xeon).", "ωB97M-V single point of a molecule in our DFT code, with a search for lower electronic states (2 atoms): 26 s on 8 vCPUs (AMD EPYC)."]}